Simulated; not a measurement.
{"formula": "Na3GaCr2S6", "space_group": "C2/m", "property": "magnetic ground state among collinear orders", "method": {"name": "r²SCAN", "program": "dft", "known_error": "On insulators without a U in our tests, it told rightly whether a magnet has a net moment or is an antiferromagnet in 124 of 135, missed measured ordered moments by 0.4 μB on average, and gave an order to 9 of 22 that really have none. Its competing phases and elements may have used any of our builds. Put on one zero, their energies agreed within 0.13 meV per atom in nine of ten, but about one magnetic run in fifty ended in another state."}, "notes": ["The moments are spins alone, and a site's is that within a sphere whose radius is about 0.4 of its atom's shortest bond.", "A label such as S1 counts that element's sites, in the structure's order."], "caution": "Some of these results are doubtful; see the notes after them.", "values": {"magnetic_order": "antiferromagnetic", "kind_of_order_is_decided_in_this_method": true, "net_moment_μB_per_formula_unit": 0.0, "site_moments_μB": {"Cr": [2.77, -2.77], "S1": [0.06, -0.06], "S2": [0.06, -0.06, 0.0]}, "list_of_orders": [{"order": "the ground state's order (spins opposed in 1/3 of the Cr–Cr pairs at 3.59 Å and 1/4 at 6.81 Å)", "energy_meV_per_magnetic_atom": -1.8}, {"order": "spins opposed in 1/3 of the Cr–Cr pairs at 3.59 Å and 3/4 at 6.81 Å", "energy_meV_per_magnetic_atom": -1.8}, {"order": "spins opposed in 1/3 of the Cr–Cr pairs at 3.59 Å and none at 6.81 Å", "energy_meV_per_magnetic_atom": -1.4}, {"order": "spins opposed in 1/3 of the Cr–Cr pairs at 3.59 Å and all at 6.81 Å", "energy_meV_per_magnetic_atom": -0.9}, {"order": "parallel spins", "energy_meV_per_magnetic_atom": 0}, {"order": "spins opposed in all of the Cr–Cr pairs at 3.59 Å and half at 6.81 Å", "energy_meV_per_magnetic_atom": 29}]}, "structure": {"cell": {"a": 6.205, "b": 10.762, "c": 6.814, "beta": 107.73}, "sites": [["Na", "2a", 0, 0, 0], ["Na", "4g", 0, 0.334, 0], ["Ga", "2d", 0, 0.5, 0.5], ["Cr", "4h", 0, 0.167, 0.5], ["S", "4i", 0.2292, 0, 0.7016], ["S", "8j", 0.2362, 0.3314, 0.7023]], "relaxed_in": "r²SCAN", "starting_structure": "a calculated one from the Alexandria database"}, "ground_state": {"method": "r²SCAN", "program": "dft", "energy_above_hull_meV_per_atom": 39}, "notes_on_the_results": {"notes": ["By their coarse meshes of k-points, the list's energies can be several meV off.", "Spins are opposed in 1/3 of the Cr–Cr pairs at 3.58 Å. The spins form (110) layers 1.7 to 3.5 Å apart, two up and two down.", "This is the lowest state found from 13 collinear starts. The list's distances and energies, per Cr, are from rougher runs with fewer k-points, on the structure relaxed from parallel spins. With the two compared states relaxed and with the full k-points, this state lies 1.7 meV per Cr below parallel spins. The list leaves out further states, from +0.1 up.", "Without a U, the gap in r²SCAN of a compound with moments on an open d shell can be several times too narrow."]}}